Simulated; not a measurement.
{"formula": "C19H13CoNO5", "space_group": "C2/c", "property": "refractive index and optical absorption", "method": {"name": "r²SCAN+rVV10 by independent particles, moved to HSE06's gap, without excitons, local fields, phonons or spin–orbit coupling", "program": "dft", "known_error": "We have no test on magnets, and in our tests on 54 other crystals with direct gaps over 1.2 eV, it missed the refractive index measured below the gap by 3% on average."}, "notes": ["The onsets share the error of HSE06's gap. In our tests on 44 magnetic insulators of 3d metals, HSE06 missed the measured gap, mostly an edge of absorption, by 0.7 eV on average, and was usually too wide.", "Coordinates of k are in the reciprocal axes of the conventional cell.", "The remaining notes are on the crystal's structure and ground state.", "Without a U, the gap in r²SCAN+rVV10 of a compound with moments on an open d shell can be several times too narrow.", "r²SCAN+rVV10 can choose the wrong magnetic order, or give one to a crystal that really has none."], "caution": "Some of these results are doubtful; see the notes after them.", "values": {"refractive_index_at_long_wavelengths": 1.85, "electronic_permittivity": 3.42, "refractive_index_at_589_nm": 1.92, "refractive_index_at_589_nm_by_polarisation": {"at 7° from c": 1.69, "nearly perpendicular to the bc plane": 1.82, "along b": 2.2}, "birefringence_at_long_wavelengths": 0.417, "birefringence_at_589_nm": 0.504, "abbe_number": 15, "onset_of_direct_absorption_at_1_per_μm_eV": 2.98, "onset_above_band_gap_eV": 0.13, "onset_of_direct_absorption_at_10_per_μm_eV": 3.68, "direct_absorption_at_589_nm_per_μm": 0, "efficiency_of_an_ideal_solar_cell_0.5_μm_thick_by_direct_absorption_percent": 3.8}, "structure": {"cell": {"a": 12.886, "b": 17.83, "c": 7.105, "beta": 116.73}, "sites": [["N", "4e", 0, 0.132, 0.25], ["H", "4e", 0, 0.5882, 0.25], ["H", "8f", 0.0744, 0.2316, 0.6623], ["H", "8f", 0.1735, 0.1334, 0.3293], ["H", "8f", 0.1771, 0.3822, 0.2934], ["H", "8f", 0.1777, 0.4826, 0.7997], ["H", "8f", 0.182, 0.2729, 0.326], ["H", "8f", 0.1628, 0.3581, 0.762], ["Co", "4a", 0, 0, 0], ["C", "4e", 0, 0.2877, 0.25], ["C", "4e", 0, 0.3701, 0.25], ["C", "4e", 0, 0.5274, 0.25], ["C", "8f", 0.0995, 0.169, 0.296], ["C", "8f", 0.0991, 0.4106, 0.2767], ["C", "8f", 0.1005, 0.246, 0.2929], ["C", "8f", 0.0992, 0.4883, 0.2777], ["C", "8f", 0.143, 0.103, 0.8778], ["C", "8f", 0.1518, 0.24, 0.8096], ["C", "8f", 0.2007, 0.1784, 0.9415], ["C", "8f", 0.2006, 0.3109, 0.867], ["O", "4e", 0, 0.0572, 0.25], ["O", "8f", 0.0997, 0.0874, 0.6846], ["O", "8f", 0.1409, 0.0626, 0.0218]], "relaxed_in": "r²SCAN+rVV10", "starting_structure": "a measured one from the Crystallography Open Database"}, "ground_state": {"method": "r²SCAN+rVV10", "program": "dft", "energy_above_hull_meV_per_atom": 227, "magnetic_order": "antiferromagnetic"}, "notes_on_the_results": {"notes": ["Every transition is moved up by 1.67 eV, which makes the least direct gap 2.94 eV, as in HSE06. The band gap in HSE06 is 2.85 eV, and without phonons nothing is absorbed between the two.", "The transition across r²SCAN+rVV10's least direct gap, at a point near k = (0.31, 0.69, −0.35), is forbidden or nearly so: its Kane energy 2|p|²/m is under 0.01 eV. No transition at that point up to 3.0 eV higher has a mean Kane energy of 1 eV.", "Some polarisation reaches 1 per μm at 2.96 eV, and at 3.75 eV all of them do, a spread of 0.79 eV. The first polarisation lies along b and the last at 10° from a, 90° apart. In between, the strongest absorption falls back to 0.19 per μm, at 3.51 eV.", "Up to 10 eV, the mean ε₂, smoothed by 0.1 eV, has peaks of 2.0 at 3.8 eV, 3.3 at 4.9 eV, 2.5 at 5.8 eV and 4.1 at 7.2 eV.", "Sunlight (AM1.5G) offers 2.7 mA/cm² above the band gap of 2.85 eV, of which a film 500 nm thick on a mirror, with no reflection at its front, absorbs 1.6 by direct transitions. With only the radiative loss of a perfect absorber with that gap, a film's efficiency would be 3.8%. That is as uncertain as the absorption near the edge.", "The shift exceeds the gap that it corrects, so the strength of the absorption near the edge is uncertain. Where that absorption is strong, the index is uncertain too, even at long wavelengths. In a magnet one shift for all transitions is crude, and those within an ion's own shell, which colour many such crystals, are missing."]}, "run_times": {"this_property": ["HSE06 single point with band energies (78 atoms, 12 k-points, bands at 4 k-points, spin-polarised): 2.6 min on 32 vCPUs (AMD EPYC).", "r²SCAN+rVV10 single point with independent-particle optics (78 atoms, 60 k-points, 30-point k-mesh for the optics, 332 bands, k·p interpolation between the k-points, spin-polarised): 3.7 min on 16 vCPUs (AMD EPYC).", "r²SCAN+rVV10 single point with independent-particle optics (78 atoms, 60 k-points, 1 k-point for the optics, 102 empty bands, spin-polarised): 5.4 min on 16 vCPUs (AMD EPYC).", "Together these used 3.8 vCPU-hours."]}}